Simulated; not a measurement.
{"material": "amorphous Hf₀.₇Si₀.₃O₁.₄₅N₀.₃₆ on GaN", "family": "amorphous insulators on GaN and silicon carbide", "design": {"channel": "GaN", "host": "Hf", "guest": "Si", "share": 0.3, "nitrogen": 0.2}, "what": "one periodic stack of amorphous Hf₀.₇Si₀.₃O₁.₄₅N₀.₃₆ and GaN(0001), with two interfaces", "formula": "Ga120Hf28H18N136O65Si12", "method": "Quenched from the melt with the learned potential PET-MAD, and partly relaxed in r²SCAN with the channel's inner planes held. The barriers use this stack's line-up, HSE06 edges for the channel, and dielectric-dependent PBE0 edges for the vibrating glass. The channel is two mirrored halves, whose backs are capped with hydrogen and face each other across a gap.", "check_against_measurements": {"summary": "Barriers for holes were compared with 18 photoemission values from three groups, mostly of simple oxides on GaN. A change of insulator within one group's values was 0.63 eV off, against 1.03 eV for predicting no change, but among the metal oxides alone it was hardly better than predicting no change. Barriers for electrons failed the same check (1.6 eV off, no better than no change), and oxynitrides, the interface's own dipole and the other properties are unchecked.", "properties": {"barrier for holes": {"bar": "missed, with an error in a change of 0.63 eV, where 0.5 was allowed and predicting no change gives 1.03", "least_change_taken_as_resolved": "0.65 eV"}}, "failed": {"barrier for electrons": "an error in a change of 1.63 eV, against a bar of 0.50 and 1.60 for predicting no change"}}, "known_limit": "Against 12 measured cases on GaN and SiC, ten of this method's conduction edges were within about 0.8 eV, as often high as low. MgO's was about 3 eV too low, and that of an oxide of Al and Ti 1.5 eV too high. So a change in the barrier for electrons between insulators was no better than predicting none.", "caveats": ["By our own rule, a cell is partly crystallised if its cations' strongest Bragg peak is over half a perfect crystal's. Glassy ones have 0.15 to 0.4 of it, and some lie between.", "The hybrid's gaps of these glasses can miss those of real films by about 2 eV either way. Silica's is 9.9 eV against a measured 8.9 (Afanas'ev and Stesmans, 2000), and MgO's barriers on GaN are 2.3 eV for holes and 0.1 for electrons, against a measured 1.2 and 2.8 (Supardan and colleagues, 2019)."], "against_photoemission": "This very pair wasn't compared. In the check's HfO₂ on GaN, the barrier for holes is 0.31 eV above the median of 2 series of measurements (whose values span 1.3 eV). Nitrogen moves the valence edge, and this design may miss by another amount.", "quench_ps": 13.8, "partly_crystallised": false, "strongest_bragg_peak_of_the_cations": 0.194, "barriers_ev": {"electrons": 1.872, "holes": 0.237}, "r2scan_gap_at_one_k_point_ev": 1.801, "largest_force_left_ev_angstrom": 0.119, "structure_from_learned_potential": {"lattice_angstrom": [[9.567, 5.524, 0.0], [-9.567, 5.524, 0.0], [0.0, 0.0, 45.256]], "sites_fractional": [["Ga", 0.0058, 0.5045, 0.6188], ["Ga", 0.1682, 0.837, 0.6181], ["Ga", 0.005, 0.0098, 0.6238], ["Ga", 0.1748, 0.3363, 0.6194], ["Ga", 0.3361, 0.6664, 0.6174], ["Ga", 0.3331, 0.1645, 0.6189], ["Ga", 0.5141, 0.5083, 0.6223], ["Ga", 0.6651, 0.8391, 0.6192], ["Ga", 0.5029, 0.0025, 0.6178], ["Ga", 0.6644, 0.3354, 0.6194], ["Ga", 0.8367, 0.6784, 0.621], ["Ga", 0.8306, 0.1699, 0.6185], ["N", 0.1709, 0.6704, 0.6045], ["N", 0.3362, 0.0004, 0.605], ["N", 0.1666, 0.1689, 0.6054], ["N", 0.3414, 0.5011, 0.6065], ["N", 0.4986, 0.8351, 0.6041], ["N", 0.4975, 0.3363, 0.6058], ["N", 0.6702, 0.6731, 0.605], ["N", 0.8375, 0.0052, 0.6073], ["N", 0.668, 0.1713, 0.6039], ["N", 0.8362, 0.5061, 0.6075], ["N", 0.0047, 0.8449, 0.606], ["N", 0.0042, 0.3338, 0.6062], ["Ga", 0.1674, 0.6674, 0.5619], ["Ga", 0.3337, 1.0, 0.5621], ["Ga", 0.1656, 0.166, 0.5627], ["Ga", 0.3351, 0.4995, 0.5628], ["Ga", 0.5002, 0.8337, 0.5617], ["Ga", 0.4993, 0.3341, 0.5628], ["Ga", 0.6668, 0.6669, 0.5626], ["Ga", 0.8348, 0.0003, 0.5633], ["Ga", 0.6668, 0.1674, 0.5617], ["Ga", 0.8335, 0.5012, 0.5633], ["Ga", 0.0001, 0.8354, 0.563], ["Ga", 0.0008, 0.333, 0.5626], ["N", 0.0, 0.5, 0.5484], ["N", 0.1667, 0.8333, 0.5484], ["N", 0.0, 0.0, 0.5484], ["N", 0.1667, 0.3333, 0.5484], ["N", 0.3333, 0.6667, 0.5484], ["N", 0.3333, 0.1667, 0.5484], ["N", 0.5, 0.5, 0.5484], ["N", 0.6667, 0.8333, 0.5484], ["N", 0.5, 0.0, 0.5484], ["N", 0.6667, 0.3333, 0.5484], ["N", 0.8333, 0.6667, 0.5484], ["N", 0.8333, 0.1667, 0.5484], ["Ga", 0.0, 0.5, 0.5052], ["Ga", 0.1667, 0.8333, 0.5052], ["Ga", 0.0, 0.0, 0.5052], ["Ga", 0.1667, 0.3333, 0.5052], ["Ga", 0.3333, 0.6667, 0.5052], ["Ga", 0.3333, 0.1667, 0.5052], ["Ga", 0.5, 0.5, 0.5052], ["Ga", 0.6667, 0.8333, 0.5052], ["Ga", 0.5, 0.0, 0.5052], ["Ga", 0.6667, 0.3333, 0.5052], ["Ga", 0.8333, 0.6667, 0.5052], ["Ga", 0.8333, 0.1667, 0.5052], ["N", 0.1667, 0.6667, 0.4911], ["N", 0.3333, 1.0, 0.4911], ["N", 0.1667, 0.1667, 0.4911], ["N", 0.3333, 0.5, 0.4911], ["N", 0.5, 0.8333, 0.4911], ["N", 0.5, 0.3333, 0.4911], ["N", 0.6667, 0.6667, 0.4911], ["N", 0.8333, 1.0, 0.4911], ["N", 0.6667, 0.1667, 0.4911], ["N", 0.8333, 0.5, 0.4911], ["N", 0.0, 0.8333, 0.4911], ["N", 1.0, 0.3333, 0.4911], ["Ga", 0.1667, 0.6667, 0.4478], ["Ga", 0.3333, 1.0, 0.4478], ["Ga", 0.1667, 0.1667, 0.4478], ["Ga", 0.3333, 0.5, 0.4478], ["Ga", 0.5, 0.8333, 0.4478], ["Ga", 0.5, 0.3333, 0.4478], ["Ga", 0.6667, 0.6667, 0.4478], ["Ga", 0.8333, 1.0, 0.4478], ["Ga", 0.6667, 0.1667, 0.4478], ["Ga", 0.8333, 0.5, 0.4478], ["Ga", 0.0, 0.8333, 0.4478], ["Ga", 1.0, 0.3333, 0.4478], ["N", 0.0, 0.5, 0.4337], ["N", 0.1667, 0.8333, 0.4337], ["N", 0.0, 0.0, 0.4337], ["N", 0.1667, 0.3333, 0.4337], ["N", 0.3333, 0.6667, 0.4337], ["N", 0.3333, 0.1667, 0.4337], ["N", 0.5, 0.5, 0.4337], ["N", 0.6667, 0.8333, 0.4337], ["N", 0.5, 0.0, 0.4337], ["N", 0.6667, 0.3333, 0.4337], ["N", 0.8333, 0.6667, 0.4337], ["N", 0.8333, 0.1667, 0.4337], ["Ga", 0.0, 0.5, 0.3904], ["Ga", 0.1667, 0.8333, 0.3904], ["Ga", 0.0, 0.0, 0.3904], ["Ga", 0.1667, 0.3333, 0.3904], ["Ga", 0.3333, 0.6667, 0.3904], ["Ga", 0.3333, 0.1667, 0.3904], ["Ga", 0.5, 0.5, 0.3904], ["Ga", 0.6667, 0.8333, 0.3904], ["Ga", 0.5, 0.0, 0.3904], ["Ga", 0.6667, 0.3333, 0.3904], ["Ga", 0.8333, 0.6667, 0.3904], ["Ga", 0.8333, 0.1667, 0.3904], ["N", 0.1667, 0.6667, 0.3763], ["N", 0.3333, 1.0, 0.3763], ["N", 0.1667, 0.1667, 0.3763], ["N", 0.3333, 0.5, 0.3763], ["N", 0.5, 0.8333, 0.3763], ["N", 0.5, 0.3333, 0.3763], ["N", 0.6667, 0.6667, 0.3763], ["N", 0.8333, 1.0, 0.3763], ["N", 0.6667, 0.1667, 0.3763], ["N", 0.8333, 0.5, 0.3763], ["N", 0.0, 0.8333, 0.3763], ["N", 1.0, 0.3333, 0.3763], ["H", 0.3333, 1.0, 0.3537], ["H", 0.1667, 0.1667, 0.3537], ["H", 0.3333, 0.5, 0.3537], ["H", 0.5, 0.8333, 0.3537], ["H", 0.6667, 0.6667, 0.3537], ["H", 0.6667, 0.1667, 0.3537], ["H", 0.8333, 0.5, 0.3537], ["H", 0.0, 0.8333, 0.3537], ["H", 1.0, 0.3333, 0.3537], ["Ga", 0.9941, 0.4942, 0.9994], ["Ga", 0.1688, 0.8272, 0.0037], ["Ga", 0.9994, 0.9919, 0.9991], ["Ga", 0.1626, 0.326, 0.9984], ["Ga", 0.3282, 0.662, 0.9997], ["Ga", 0.3335, 0.1675, 0.0018], ["Ga", 0.4972, 0.5017, 0.9974], ["Ga", 0.6633, 0.8355, 0.9993], ["Ga", 0.4966, 0.0, 0.0011], ["Ga", 0.6624, 0.3294, 0.0047], ["Ga", 0.8319, 0.6629, 0.0012], ["Ga", 0.8327, 0.1645, 0.0035], ["N", 0.1603, 0.6548, 0.0151], ["N", 0.3313, 0.0005, 0.0151], ["N", 0.1625, 0.161, 0.0139], ["N", 0.3283, 0.4929, 0.0133], ["N", 0.4952, 0.8314, 0.0145], ["N", 0.4973, 0.3356, 0.0151], ["N", 0.6663, 0.6673, 0.013], ["N", 0.835, 0.9965, 0.0144], ["N", 0.6654, 0.1647, 0.0162], ["N", 0.8332, 0.4983, 0.015], ["N", 0.9983, 0.8272, 0.0148], ["N", 0.0012, 0.3338, 0.0138], ["Ga", 0.1661, 0.6641, 0.0579], ["Ga", 0.3338, 0.0008, 0.0581], ["Ga", 0.1657, 0.1661, 0.0572], ["Ga", 0.3328, 0.4987, 0.0565], ["Ga", 0.4994, 0.8329, 0.0573], ["Ga", 0.499, 0.3344, 0.0579], ["Ga", 0.666, 0.6665, 0.0568], ["Ga", 0.8337, 0.9987, 0.0574], ["Ga", 0.6663, 0.1659, 0.0586], ["Ga", 0.8347, 0.5007, 0.0581], ["Ga", 0.9995, 0.833, 0.0578], ["Ga", 0.0015, 0.3345, 0.0573], ["N", 0.0, 0.5, 0.0715], ["N", 0.1667, 0.8333, 0.0715], ["N", 0.0, 0.0, 0.0715], ["N", 0.1667, 0.3333, 0.0715], ["N", 0.3333, 0.6667, 0.0715], ["N", 0.3333, 0.1667, 0.0715], ["N", 0.5, 0.5, 0.0715], ["N", 0.6667, 0.8333, 0.0715], ["N", 0.5, 0.0, 0.0715], ["N", 0.6667, 0.3333, 0.0715], ["N", 0.8333, 0.6667, 0.0715], ["N", 0.8333, 0.1667, 0.0715], ["Ga", 0.0, 0.5, 0.1148], ["Ga", 0.1667, 0.8333, 0.1148], ["Ga", 0.0, 0.0, 0.1148], ["Ga", 0.1667, 0.3333, 0.1148], ["Ga", 0.3333, 0.6667, 0.1148], ["Ga", 0.3333, 0.1667, 0.1148], ["Ga", 0.5, 0.5, 0.1148], ["Ga", 0.6667, 0.8333, 0.1148], ["Ga", 0.5, 0.0, 0.1148], ["Ga", 0.6667, 0.3333, 0.1148], ["Ga", 0.8333, 0.6667, 0.1148], ["Ga", 0.8333, 0.1667, 0.1148], ["N", 0.1667, 0.6667, 0.1289], ["N", 0.3333, 1.0, 0.1289], ["N", 0.1667, 0.1667, 0.1289], ["N", 0.3333, 0.5, 0.1289], ["N", 0.5, 0.8333, 0.1289], ["N", 0.5, 0.3333, 0.1289], ["N", 0.6667, 0.6667, 0.1289], ["N", 0.8333, 1.0, 0.1289], ["N", 0.6667, 0.1667, 0.1289], ["N", 0.8333, 0.5, 0.1289], ["N", 0.0, 0.8333, 0.1289], ["N", 1.0, 0.3333, 0.1289], ["Ga", 0.1667, 0.6667, 0.1722], ["Ga", 0.3333, 1.0, 0.1722], ["Ga", 0.1667, 0.1667, 0.1722], ["Ga", 0.3333, 0.5, 0.1722], ["Ga", 0.5, 0.8333, 0.1722], ["Ga", 0.5, 0.3333, 0.1722], ["Ga", 0.6667, 0.6667, 0.1722], ["Ga", 0.8333, 1.0, 0.1722], ["Ga", 0.6667, 0.1667, 0.1722], ["Ga", 0.8333, 0.5, 0.1722], ["Ga", 0.0, 0.8333, 0.1722], ["Ga", 1.0, 0.3333, 0.1722], ["N", 0.0, 0.5, 0.1863], ["N", 0.1667, 0.8333, 0.1863], ["N", 0.0, 0.0, 0.1863], ["N", 0.1667, 0.3333, 0.1863], ["N", 0.3333, 0.6667, 0.1863], ["N", 0.3333, 0.1667, 0.1863], ["N", 0.5, 0.5, 0.1863], ["N", 0.6667, 0.8333, 0.1863], ["N", 0.5, 0.0, 0.1863], ["N", 0.6667, 0.3333, 0.1863], ["N", 0.8333, 0.6667, 0.1863], ["N", 0.8333, 0.1667, 0.1863], ["Ga", 0.0, 0.5, 0.2296], ["Ga", 0.1667, 0.8333, 0.2296], ["Ga", 0.0, 0.0, 0.2296], ["Ga", 0.1667, 0.3333, 0.2296], ["Ga", 0.3333, 0.6667, 0.2296], ["Ga", 0.3333, 0.1667, 0.2296], ["Ga", 0.5, 0.5, 0.2296], ["Ga", 0.6667, 0.8333, 0.2296], ["Ga", 0.5, 0.0, 0.2296], ["Ga", 0.6667, 0.3333, 0.2296], ["Ga", 0.8333, 0.6667, 0.2296], ["Ga", 0.8333, 0.1667, 0.2296], ["N", 0.1667, 0.6667, 0.2437], ["N", 0.3333, 1.0, 0.2437], ["N", 0.1667, 0.1667, 0.2437], ["N", 0.3333, 0.5, 0.2437], ["N", 0.5, 0.8333, 0.2437], ["N", 0.5, 0.3333, 0.2437], ["N", 0.6667, 0.6667, 0.2437], ["N", 0.8333, 1.0, 0.2437], ["N", 0.6667, 0.1667, 0.2437], ["N", 0.8333, 0.5, 0.2437], ["N", 0.0, 0.8333, 0.2437], ["N", 1.0, 0.3333, 0.2437], ["H", 0.3333, 1.0, 0.2662], ["H", 0.1667, 0.1667, 0.2662], ["H", 0.3333, 0.5, 0.2662], ["H", 0.5, 0.8333, 0.2662], ["H", 0.6667, 0.6667, 0.2662], ["H", 0.6667, 0.1667, 0.2662], ["H", 0.8333, 0.5, 0.2662], ["H", 0.0, 0.8333, 0.2662], ["H", 1.0, 0.3333, 0.2662], ["Si", 0.9979, 0.7753, 0.6783], ["N", 0.1715, 0.4829, 0.7104], ["O", 0.0597, 0.7175, 0.8397], ["O", 0.3451, 0.6502, 0.6591], ["Si", 0.5621, 0.3803, 0.681], ["O", 0.5446, 0.0575, 0.8636], ["O", 0.5899, 0.8221, 0.7561], ["O", 0.1207, 0.2764, 0.9575], ["O", 0.6755, 0.7147, 0.9093], ["O", 0.838, 0.0473, 0.9142], ["O", 0.1966, 0.5371, 0.8498], ["Hf", 0.355, 0.4821, 0.6949], ["N", 0.2868, 0.0654, 0.8629], ["N", 0.394, 0.5999, 0.8902], ["Hf", 0.0628, 0.8109, 0.9382], ["O", 0.0796, 0.2091, 0.9037], ["Hf", 0.9727, 0.7552, 0.7424], ["O", 0.0479, 0.8951, 0.7043], ["Hf", 0.1767, 0.6496, 0.6882], ["O", 0.5153, 0.0434, 0.9618], ["O", 0.3912, 0.3066, 0.6886], ["O", 0.7994, 0.7987, 0.8057], ["O", 0.947, 0.1238, 0.8069], ["Hf", 0.2723, 0.2769, 0.7553], ["O", 0.1472, 0.3455, 0.7697], ["Hf", 0.1724, 0.1413, 0.9337], ["O", 0.777, 0.6467, 0.7493], ["O", 0.7531, 0.5333, 0.803], ["O", 0.6028, 0.9771, 0.8097], ["O", 0.3427, 0.2036, 0.9604], ["Hf", 0.9423, 0.0067, 0.7108], ["O", 0.64, 0.3977, 0.7133], ["Hf", 0.6861, 0.2892, 0.8768], ["O", 0.2582, 0.3245, 0.8382], ["Si", 0.3341, 0.6763, 0.865], ["Hf", 0.6056, 0.6643, 0.7422], ["O", 0.7063, 0.2318, 0.8312], ["O", 0.0544, 0.6209, 0.7545], ["N", 0.3428, 0.3034, 0.903], ["Hf", 0.22, 0.3853, 0.8792], ["O", 0.0574, 0.4995, 0.6572], ["N", 0.778, 0.3209, 0.7593], ["O", 0.941, 0.1809, 0.7182], ["Hf", 0.8229, 0.8785, 0.9314], ["O", 0.4451, 0.0937, 0.8111], ["O", 0.7692, 0.8055, 0.7084], ["Hf", 0.6082, 0.7228, 0.8687], ["N", 0.2651, 0.774, 0.8769], ["O", 0.7409, 0.9205, 0.8611], ["N", 0.6165, 0.2905, 0.6594], ["Hf", 0.0075, 0.4188, 0.7484], ["O", 0.06, 0.8217, 0.7838], ["Hf", 0.9325, 0.0574, 0.8686], ["O", 0.5116, 0.8843, 0.9118], ["O", 0.3087, 0.7373, 0.7925], ["Si", 0.3947, 0.2141, 0.8806], ["O", 0.2238, 0.9725, 0.9167], ["Si", 0.7315, 0.3201, 0.7235], ["Si", 0.684, 0.7154, 0.677], ["Hf", 0.98, 0.9657, 0.7961], ["O", 0.6419, 0.6041, 0.8437], ["O", 0.0844, 0.4509, 0.9031], ["O", 0.8041, 0.194, 0.6597], ["O", 0.3331, 0.6538, 0.9599], ["Si", 0.804, 0.4801, 0.9456], ["O", 0.0095, 0.263, 0.8571], ["Hf", 0.356, 0.2097, 0.8176], ["O", 0.2648, 0.1004, 0.6562], ["O", 0.9581, 0.9467, 0.7517], ["N", 0.8948, 0.396, 0.7093], ["N", 0.6357, 0.8253, 0.6597], ["Hf", 0.1036, 0.8835, 0.8682], ["O", 0.4316, 0.3243, 0.7826], ["Hf", 0.9637, 0.282, 0.9292], ["O", 0.0116, 0.7007, 0.9002], ["Si", 0.5646, 0.0771, 0.8274], ["O", 0.5554, 0.6197, 0.79], ["O", 0.4636, 0.7391, 0.8415], ["O", 0.0054, 0.6661, 0.7025], ["O", 0.5314, 0.0078, 0.6583], ["O", 0.8305, 0.1722, 0.9632], ["Hf", 0.0461, 0.5748, 0.8738], ["O", 0.4115, 0.4638, 0.7366], ["Hf", 0.9894, 0.3227, 0.6852], ["O", 0.4964, 0.1879, 0.9054], ["Hf", 0.4809, 0.6756, 0.9347], ["N", 0.5709, 0.5303, 0.6651], ["O", 0.7178, 0.448, 0.9143], ["Hf", 0.5047, 0.7864, 0.7949], ["N", 0.6608, 0.8579, 0.9577], ["Si", 0.2117, 0.1826, 0.6771], ["O", 0.1829, 0.7955, 0.9647], ["O", 0.2018, 0.3253, 0.6627], ["Hf", 0.0826, 0.3187, 0.8145], ["Hf", 0.3928, 0.9591, 0.8952], ["O", 0.6422, 0.163, 0.7077], ["O", 0.8552, 0.4498, 0.8616], ["Hf", 0.5045, 0.3593, 0.936], ["Si", 0.6901, 0.6342, 0.8092], ["O", 0.8576, 0.6445, 0.9573], ["O", 0.9356, 0.4551, 0.9544], ["N", 0.5172, 0.6752, 0.7021], ["N", 0.5026, 0.5183, 0.9555], ["N", 0.0055, 0.4526, 0.8008], ["Si", 0.4822, 0.7795, 0.6795], ["O", 0.7676, 0.226, 0.9098], ["O", 0.1273, 0.7892, 0.6579], ["N", 0.846, 0.7338, 0.6612], ["O", 0.0213, 0.9722, 0.8421], ["N", 0.0111, 0.9596, 0.9569], ["Hf", 0.6569, 0.0364, 0.9383], ["Hf", 0.114, 0.6798, 0.7981], ["O", 0.5164, 0.3081, 0.8562], ["O", 0.6654, 0.3657, 0.9644], ["O", 0.3715, 0.8103, 0.6976], ["O", 0.0268, 0.0718, 0.6664], ["Si", 0.6429, 0.1589, 0.6719], ["Hf", 0.7964, 0.3841, 0.8005], ["O", 0.1752, 0.1698, 0.7139], ["O", 0.9795, 0.9271, 0.8971], ["O", 0.19, 0.1227, 0.7899]]}, "structure_after_r2scan": {"lattice_angstrom": [[9.567, 5.524, 0.0], [-9.567, 5.524, 0.0], [0.0, 0.0, 45.256]], "sites_fractional": [["Ga", 0.0048, 0.5032, 0.6192], ["Ga", 0.1665, 0.8356, 0.6182], ["Ga", 0.0036, 0.0089, 0.6237], ["Ga", 0.1737, 0.3353, 0.6196], ["Ga", 0.3348, 0.6654, 0.6176], ["Ga", 0.3311, 0.1626, 0.6189], ["Ga", 0.5132, 0.507, 0.6224], ["Ga", 0.6636, 0.8377, 0.6195], ["Ga", 0.5018, 0.0015, 0.6181], ["Ga", 0.6628, 0.3338, 0.6195], ["Ga", 0.8355, 0.6774, 0.621], ["Ga", 0.8291, 0.1691, 0.6188], ["N", 0.1696, 0.6691, 0.6047], ["N", 0.3348, 0.999, 0.6051], ["N", 0.1655, 0.1681, 0.6052], ["N", 0.3404, 0.5004, 0.6065], ["N", 0.4974, 0.8343, 0.6042], ["N", 0.4961, 0.3347, 0.6058], ["N", 0.6693, 0.6723, 0.605], ["N", 0.8359, 0.0045, 0.6073], ["N", 0.6669, 0.1702, 0.604], ["N", 0.8353, 0.5049, 0.6076], ["N", 0.0035, 0.8438, 0.606], ["N", 0.003, 0.3328, 0.6064], ["Ga", 0.1672, 0.6672, 0.5621], ["Ga", 0.3337, 0.9998, 0.5622], ["Ga", 0.1655, 0.166, 0.5627], ["Ga", 0.3351, 0.4994, 0.5629], ["Ga", 0.4999, 0.8336, 0.5619], ["Ga", 0.4991, 0.334, 0.5629], ["Ga", 0.6667, 0.6668, 0.5627], ["Ga", 0.8346, 0.0003, 0.5634], ["Ga", 0.6667, 0.1673, 0.5618], ["Ga", 0.8334, 0.5011, 0.5635], ["Ga", 0.9999, 0.8354, 0.563], ["Ga", 0.0006, 0.3329, 0.5628], ["N", 0.0, 0.5, 0.5484], ["N", 0.1667, 0.8333, 0.5484], ["N", 0.0, 0.0, 0.5484], ["N", 0.1667, 0.3333, 0.5484], ["N", 0.3333, 0.6667, 0.5484], ["N", 0.3333, 0.1667, 0.5484], ["N", 0.5, 0.5, 0.5484], ["N", 0.6667, 0.8333, 0.5484], ["N", 0.5, 0.0, 0.5484], ["N", 0.6667, 0.3333, 0.5484], ["N", 0.8333, 0.6667, 0.5484], ["N", 0.8333, 0.1667, 0.5484], ["Ga", 0.0, 0.5, 0.5052], ["Ga", 0.1667, 0.8333, 0.5052], ["Ga", 0.0, 0.0, 0.5052], ["Ga", 0.1667, 0.3333, 0.5052], ["Ga", 0.3333, 0.6667, 0.5052], ["Ga", 0.3333, 0.1667, 0.5052], ["Ga", 0.5, 0.5, 0.5052], ["Ga", 0.6667, 0.8333, 0.5052], ["Ga", 0.5, 0.0, 0.5052], ["Ga", 0.6667, 0.3333, 0.5052], ["Ga", 0.8333, 0.6667, 0.5052], ["Ga", 0.8333, 0.1667, 0.5052], ["N", 0.1667, 0.6667, 0.4911], ["N", 0.3333, 1.0, 0.4911], ["N", 0.1667, 0.1667, 0.4911], ["N", 0.3333, 0.5, 0.4911], ["N", 0.5, 0.8333, 0.4911], ["N", 0.5, 0.3333, 0.4911], ["N", 0.6667, 0.6667, 0.4911], ["N", 0.8333, 1.0, 0.4911], ["N", 0.6667, 0.1667, 0.4911], ["N", 0.8333, 0.5, 0.4911], ["N", 0.0, 0.8333, 0.4911], ["N", 1.0, 0.3333, 0.4911], ["Ga", 0.1667, 0.6667, 0.4478], ["Ga", 0.3333, 1.0, 0.4478], ["Ga", 0.1667, 0.1667, 0.4478], ["Ga", 0.3333, 0.5, 0.4478], ["Ga", 0.5, 0.8333, 0.4478], ["Ga", 0.5, 0.3333, 0.4478], ["Ga", 0.6667, 0.6667, 0.4478], ["Ga", 0.8333, 1.0, 0.4478], ["Ga", 0.6667, 0.1667, 0.4478], ["Ga", 0.8333, 0.5, 0.4478], ["Ga", 0.0, 0.8333, 0.4478], ["Ga", 1.0, 0.3333, 0.4478], ["N", 0.0, 0.5, 0.4337], ["N", 0.1667, 0.8333, 0.4337], ["N", 0.0, 0.0, 0.4337], ["N", 0.1667, 0.3333, 0.4337], ["N", 0.3333, 0.6667, 0.4337], ["N", 0.3333, 0.1667, 0.4337], ["N", 0.5, 0.5, 0.4337], ["N", 0.6667, 0.8333, 0.4337], ["N", 0.5, 0.0, 0.4337], ["N", 0.6667, 0.3333, 0.4337], ["N", 0.8333, 0.6667, 0.4337], ["N", 0.8333, 0.1667, 0.4337], ["Ga", 0.0, 0.5, 0.3904], ["Ga", 0.1667, 0.8333, 0.3904], ["Ga", 0.0, 0.0, 0.3904], ["Ga", 0.1667, 0.3333, 0.3904], ["Ga", 0.3333, 0.6667, 0.3904], ["Ga", 0.3333, 0.1667, 0.3904], ["Ga", 0.5, 0.5, 0.3904], ["Ga", 0.6667, 0.8333, 0.3904], ["Ga", 0.5, 0.0, 0.3904], ["Ga", 0.6667, 0.3333, 0.3904], ["Ga", 0.8333, 0.6667, 0.3904], ["Ga", 0.8333, 0.1667, 0.3904], ["N", 0.1667, 0.6667, 0.3763], ["N", 0.3333, 1.0, 0.3763], ["N", 0.1667, 0.1667, 0.3763], ["N", 0.3333, 0.5, 0.3763], ["N", 0.5, 0.8333, 0.3763], ["N", 0.5, 0.3333, 0.3763], ["N", 0.6667, 0.6667, 0.3763], ["N", 0.8333, 1.0, 0.3763], ["N", 0.6667, 0.1667, 0.3763], ["N", 0.8333, 0.5, 0.3763], ["N", 0.0, 0.8333, 0.3763], ["N", 1.0, 0.3333, 0.3763], ["H", 0.3333, 1.0, 0.3537], ["H", 0.1667, 0.1667, 0.3537], ["H", 0.3333, 0.5, 0.3537], ["H", 0.5, 0.8333, 0.3537], ["H", 0.6667, 0.6667, 0.3537], ["H", 0.6667, 0.1667, 0.3537], ["H", 0.8333, 0.5, 0.3537], ["H", 0.0, 0.8333, 0.3537], ["H", 1.0, 0.3333, 0.3537], ["Ga", 0.995, 0.4952, 0.9987], ["Ga", 0.1695, 0.8272, 0.0038], ["Ga", 0.0002, 0.9922, 0.9986], ["Ga", 0.1624, 0.3253, 0.9977], ["Ga", 0.3295, 0.6629, 0.9996], ["Ga", 0.334, 0.1682, 0.0011], ["Ga", 0.4982, 0.503, 0.9974], ["Ga", 0.6651, 0.8372, 0.9987], ["Ga", 0.4969, 0.9999, 0.0006], ["Ga", 0.6632, 0.3297, 0.0045], ["Ga", 0.8323, 0.6631, 0.001], ["Ga", 0.8338, 0.1658, 0.0029], ["N", 0.1616, 0.6552, 0.0152], ["N", 0.3321, 0.0012, 0.0149], ["N", 0.1634, 0.1615, 0.0136], ["N", 0.3284, 0.4929, 0.013], ["N", 0.4967, 0.8323, 0.0143], ["N", 0.4978, 0.3357, 0.0148], ["N", 0.6675, 0.6686, 0.013], ["N", 0.8366, 0.9983, 0.0141], ["N", 0.6658, 0.1646, 0.0159], ["N", 0.8339, 0.4988, 0.015], ["N", 0.9991, 0.8274, 0.0147], ["N", 0.0024, 0.3348, 0.0136], ["Ga", 0.1661, 0.6639, 0.0578], ["Ga", 0.334, 0.001, 0.0579], ["Ga", 0.1657, 0.1662, 0.0569], ["Ga", 0.3325, 0.4985, 0.0563], ["Ga", 0.4996, 0.8331, 0.0571], ["Ga", 0.4989, 0.3345, 0.0576], ["Ga", 0.6662, 0.6669, 0.0566], ["Ga", 0.8338, 0.9988, 0.0572], ["Ga", 0.6662, 0.1657, 0.0584], ["Ga", 0.8348, 0.5008, 0.058], ["Ga", 0.9994, 0.833, 0.0577], ["Ga", 0.0017, 0.3348, 0.0571], ["N", 0.0, 0.5, 0.0715], ["N", 0.1667, 0.8333, 0.0715], ["N", 0.0, 0.0, 0.0715], ["N", 0.1667, 0.3333, 0.0715], ["N", 0.3333, 0.6667, 0.0715], ["N", 0.3333, 0.1667, 0.0715], ["N", 0.5, 0.5, 0.0715], ["N", 0.6667, 0.8333, 0.0715], ["N", 0.5, 0.0, 0.0715], ["N", 0.6667, 0.3333, 0.0715], ["N", 0.8333, 0.6667, 0.0715], ["N", 0.8333, 0.1667, 0.0715], ["Ga", 0.0, 0.5, 0.1148], ["Ga", 0.1667, 0.8333, 0.1148], ["Ga", 0.0, 0.0, 0.1148], ["Ga", 0.1667, 0.3333, 0.1148], ["Ga", 0.3333, 0.6667, 0.1148], ["Ga", 0.3333, 0.1667, 0.1148], ["Ga", 0.5, 0.5, 0.1148], ["Ga", 0.6667, 0.8333, 0.1148], ["Ga", 0.5, 0.0, 0.1148], ["Ga", 0.6667, 0.3333, 0.1148], ["Ga", 0.8333, 0.6667, 0.1148], ["Ga", 0.8333, 0.1667, 0.1148], ["N", 0.1667, 0.6667, 0.1289], ["N", 0.3333, 1.0, 0.1289], ["N", 0.1667, 0.1667, 0.1289], ["N", 0.3333, 0.5, 0.1289], ["N", 0.5, 0.8333, 0.1289], ["N", 0.5, 0.3333, 0.1289], ["N", 0.6667, 0.6667, 0.1289], ["N", 0.8333, 1.0, 0.1289], ["N", 0.6667, 0.1667, 0.1289], ["N", 0.8333, 0.5, 0.1289], ["N", 0.0, 0.8333, 0.1289], ["N", 1.0, 0.3333, 0.1289], ["Ga", 0.1667, 0.6667, 0.1722], ["Ga", 0.3333, 1.0, 0.1722], ["Ga", 0.1667, 0.1667, 0.1722], ["Ga", 0.3333, 0.5, 0.1722], ["Ga", 0.5, 0.8333, 0.1722], ["Ga", 0.5, 0.3333, 0.1722], ["Ga", 0.6667, 0.6667, 0.1722], ["Ga", 0.8333, 1.0, 0.1722], ["Ga", 0.6667, 0.1667, 0.1722], ["Ga", 0.8333, 0.5, 0.1722], ["Ga", 0.0, 0.8333, 0.1722], ["Ga", 1.0, 0.3333, 0.1722], ["N", 0.0, 0.5, 0.1863], ["N", 0.1667, 0.8333, 0.1863], ["N", 0.0, 0.0, 0.1863], ["N", 0.1667, 0.3333, 0.1863], ["N", 0.3333, 0.6667, 0.1863], ["N", 0.3333, 0.1667, 0.1863], ["N", 0.5, 0.5, 0.1863], ["N", 0.6667, 0.8333, 0.1863], ["N", 0.5, 0.0, 0.1863], ["N", 0.6667, 0.3333, 0.1863], ["N", 0.8333, 0.6667, 0.1863], ["N", 0.8333, 0.1667, 0.1863], ["Ga", 0.0, 0.5, 0.2296], ["Ga", 0.1667, 0.8333, 0.2296], ["Ga", 0.0, 0.0, 0.2296], ["Ga", 0.1667, 0.3333, 0.2296], ["Ga", 0.3333, 0.6667, 0.2296], ["Ga", 0.3333, 0.1667, 0.2296], ["Ga", 0.5, 0.5, 0.2296], ["Ga", 0.6667, 0.8333, 0.2296], ["Ga", 0.5, 0.0, 0.2296], ["Ga", 0.6667, 0.3333, 0.2296], ["Ga", 0.8333, 0.6667, 0.2296], ["Ga", 0.8333, 0.1667, 0.2296], ["N", 0.1667, 0.6667, 0.2437], ["N", 0.3333, 1.0, 0.2437], ["N", 0.1667, 0.1667, 0.2437], ["N", 0.3333, 0.5, 0.2437], ["N", 0.5, 0.8333, 0.2437], ["N", 0.5, 0.3333, 0.2437], ["N", 0.6667, 0.6667, 0.2437], ["N", 0.8333, 1.0, 0.2437], ["N", 0.6667, 0.1667, 0.2437], ["N", 0.8333, 0.5, 0.2437], ["N", 0.0, 0.8333, 0.2437], ["N", 1.0, 0.3333, 0.2437], ["H", 0.3333, 1.0, 0.2662], ["H", 0.1667, 0.1667, 0.2662], ["H", 0.3333, 0.5, 0.2662], ["H", 0.5, 0.8333, 0.2662], ["H", 0.6667, 0.6667, 0.2662], ["H", 0.6667, 0.1667, 0.2662], ["H", 0.8333, 0.5, 0.2662], ["H", 0.0, 0.8333, 0.2662], ["H", 1.0, 0.3333, 0.2662], ["Si", 0.9962, 0.7738, 0.6784], ["N", 0.1684, 0.4799, 0.7107], ["O", 0.0645, 0.715, 0.8401], ["O", 0.3412, 0.6486, 0.6592], ["Si", 0.5604, 0.3792, 0.681], ["O", 0.5434, 0.0563, 0.863], ["O", 0.5843, 0.8174, 0.7554], ["O", 0.1206, 0.2728, 0.9569], ["O", 0.6793, 0.7184, 0.9088], ["O", 0.8449, 0.0564, 0.9147], ["O", 0.2016, 0.5418, 0.8498], ["Hf", 0.3493, 0.476, 0.6955], ["N", 0.2875, 0.0684, 0.8634], ["N", 0.3984, 0.6057, 0.8903], ["Hf", 0.0632, 0.8073, 0.9386], ["O", 0.0861, 0.2116, 0.9024], ["Hf", 0.9703, 0.7537, 0.7424], ["O", 0.0467, 0.8945, 0.7042], ["Hf", 0.1748, 0.6486, 0.6888], ["O", 0.514, 0.04, 0.9612], ["O", 0.3895, 0.3034, 0.6885], ["O", 0.7874, 0.8019, 0.8046], ["O", 0.9566, 0.1193, 0.8147], ["Hf", 0.2669, 0.2736, 0.7561], ["O", 0.1384, 0.3375, 0.7711], ["Hf", 0.1722, 0.138, 0.9324], ["O", 0.7755, 0.6463, 0.7493], ["O", 0.7523, 0.5392, 0.8031], ["O", 0.6061, 0.981, 0.8086], ["O", 0.3428, 0.2033, 0.9598], ["Hf", 0.939, 0.0039, 0.7106], ["O", 0.6383, 0.3981, 0.7133], ["Hf", 0.6873, 0.2904, 0.8763], ["O", 0.2541, 0.3226, 0.8391], ["Si", 0.3373, 0.6821, 0.8653], ["Hf", 0.6006, 0.6591, 0.7424], ["O", 0.707, 0.2329, 0.8309], ["O", 0.0564, 0.6235, 0.7544], ["N", 0.3482, 0.3086, 0.9029], ["Hf", 0.2262, 0.3921, 0.8799], ["O", 0.0549, 0.4973, 0.6577], ["N", 0.7754, 0.3253, 0.7602], ["O", 0.9351, 0.1756, 0.7181], ["Hf", 0.8295, 0.885, 0.9296], ["O", 0.4465, 0.0958, 0.8107], ["O", 0.7665, 0.8026, 0.7083], ["Hf", 0.612, 0.7316, 0.8687], ["N", 0.266, 0.7768, 0.8779], ["O", 0.7517, 0.9281, 0.8615], ["N", 0.6159, 0.2902, 0.6595], ["Hf", 0.0054, 0.4195, 0.7494], ["O", 0.0521, 0.8179, 0.7845], ["Hf", 0.9448, 0.0655, 0.8639], ["O", 0.5207, 0.8894, 0.9106], ["O", 0.3092, 0.7367, 0.7925], ["Si", 0.3978, 0.2172, 0.8807], ["O", 0.224, 0.9683, 0.917], ["Si", 0.729, 0.3206, 0.7241], ["Si", 0.6823, 0.7125, 0.6771], ["Hf", 0.9787, 0.9587, 0.7961], ["O", 0.6405, 0.609, 0.844], ["O", 0.0889, 0.4538, 0.9038], ["O", 0.802, 0.1937, 0.66], ["O", 0.3398, 0.659, 0.9599], ["Si", 0.8046, 0.4805, 0.9457], ["O", 0.0086, 0.2774, 0.8585], ["Hf", 0.3519, 0.2057, 0.8179], ["O", 0.2625, 0.0979, 0.656], ["O", 0.9575, 0.9472, 0.7516], ["N", 0.8926, 0.3949, 0.7102], ["N", 0.6322, 0.822, 0.6599], ["Hf", 0.1083, 0.8823, 0.8691], ["O", 0.4256, 0.3259, 0.7838], ["Hf", 0.9648, 0.2784, 0.9277], ["O", 0.011, 0.699, 0.9005], ["Si", 0.5657, 0.0781, 0.8269], ["O", 0.5477, 0.6155, 0.7902], ["O", 0.4674, 0.7489, 0.8419], ["O", 0.0007, 0.6637, 0.7025], ["O", 0.53, 0.0085, 0.6584], ["O", 0.832, 0.1776, 0.9629], ["Hf", 0.0461, 0.5731, 0.8741], ["O", 0.4056, 0.458, 0.737], ["Hf", 0.9853, 0.3206, 0.686], ["O", 0.4985, 0.1898, 0.9052], ["Hf", 0.487, 0.6794, 0.9347], ["N", 0.571, 0.5281, 0.6646], ["O", 0.7195, 0.45, 0.9145], ["Hf", 0.5057, 0.7883, 0.7946], ["N", 0.6666, 0.8624, 0.9571], ["Si", 0.2097, 0.1802, 0.6771], ["O", 0.1825, 0.7918, 0.9651], ["O", 0.2012, 0.3231, 0.6623], ["Hf", 0.084, 0.326, 0.8166], ["Hf", 0.397, 0.9613, 0.8958], ["O", 0.6394, 0.1632, 0.7082], ["O", 0.8551, 0.4522, 0.8612], ["Hf", 0.5063, 0.3616, 0.936], ["Si", 0.6845, 0.6357, 0.8093], ["O", 0.8571, 0.6446, 0.9578], ["O", 0.9377, 0.459, 0.9547], ["N", 0.5132, 0.6689, 0.7022], ["N", 0.5075, 0.5219, 0.9556], ["N", 0.0045, 0.4554, 0.8007], ["Si", 0.4796, 0.7743, 0.68], ["O", 0.768, 0.2282, 0.9094], ["O", 0.1251, 0.7871, 0.6579], ["N", 0.8449, 0.7337, 0.6611], ["O", 0.0211, 0.9549, 0.841], ["N", 0.0126, 0.9586, 0.9566], ["Hf", 0.6608, 0.0402, 0.9381], ["Hf", 0.1147, 0.6809, 0.7982], ["O", 0.5184, 0.3097, 0.856], ["O", 0.6662, 0.3645, 0.9644], ["O", 0.3702, 0.8076, 0.698], ["O", 0.025, 0.0703, 0.6661], ["Si", 0.6408, 0.1585, 0.6724], ["Hf", 0.7956, 0.3897, 0.8013], ["O", 0.1723, 0.1694, 0.7137], ["O", 0.9895, 0.9389, 0.8966], ["O", 0.1879, 0.1167, 0.7896]]}, "definitions": "The barrier for holes is the channel's valence edge less the insulator's, and that for electrons is the insulator's conduction edge less the channel's. By our own rule, the glass's valence edge passes over one filled level for every 20 anions, which in oxides usually puts it 0.2 to 0.7 eV under the highest, and with nitrogen can put it further. Its conduction edge passes over up to as many empty levels that are spread over fewer than ten atoms.", "run_times": ["r²SCAN and HSE06 on the channel's crystal (4 atoms): 11 s on 16 vCPUs (Intel Xeon).", "melt, quench and vibrations of the glass with PET-MAD, 6 runs (104 atoms): 2,120 to 2,513 s each on 4 vCPUs (AMD EPYC).", "r²SCAN relaxation of the glass in the DFT code, 6 runs (104 atoms): 270 to 1,382 s each on 16 vCPUs (Intel Xeon).", "levels of the glass in the DFT code, once with HSE06 and twice with dielectric-dependent PBE0, 6 runs (104 atoms): 652 to 1,276 s each on 16 vCPUs (Intel Xeon).", "melt and quench of the insulator on the channel with PET-MAD, 10 runs (289 atoms): 601 to 1,875 s each on 16 vCPUs (AMD EPYC, Intel Xeon).", "r²SCAN relaxation of the stack in the DFT code, 10 runs (379 atoms): 541 to 1,577 s each on 16 vCPUs (Intel Xeon)."]}